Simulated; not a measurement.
{"formula": "CeRh2Si2", "space_group": "I4/mmm", "property": "altermagnetism and spin splitting", "method": {"name": "r²SCAN", "program": "dft", "known_error": "Its classing of a given order agreed with a second analysis for all 137 antiferromagnets in our tests, so it is as sure as the calculated order and structure."}, "notes": ["The remaining notes are on the crystal's structure and ground state.", "r²SCAN leaves the 4f electron of trivalent Ce at the Fermi level, which can make an insulator a metal. A partly filled 4f shell has several states in r²SCAN, and a calculation can end in one that is up to 0.1 eV per atom above the lowest.", "r²SCAN can give a metal moments that are too large, or that the real one lacks, and can choose the wrong order."], "caution": "The crystal's structure or ground state is in some doubt; see the notes after the results.", "structure": {"cell": {"a": 4.091, "c": 10.087}, "sites": [["Ce", "2a", 0, 0, 0], ["Rh", "4d", 0, 0.5, 0.25], ["Si", "4e", 0, 0, 0.3758]], "relaxed_in": "r²SCAN", "starting_structure": "a calculated one from the Materials Project"}, "values": {"is_altermagnet": false, "largest_spin_moment_within_a_sphere_μB": 0.81}, "measured": ["Measured: ordered moment 1.8 μB (for Ce).", "Measured: ordered moment 1.5 μB (for Ce, elastic neutron scattering)."], "ground_state": {"method": "r²SCAN", "program": "dft", "energy_above_hull_meV_per_atom": 0, "magnetic_order": "antiferromagnetic"}, "notes_on_the_results": {"notes": ["In the calculated order, spins are parallel out to 5.79 Å, and opposed in all of the Ce–Ce pairs at 5.81 Å and in none at 8.18 Å. The real crystal's pattern can be another.", "It isn't an altermagnet, since a translation takes one spin's atoms to the other's, which makes the two spins' bands the same at every k-point. None of the orders that were searched is one.", "The remaining notes are on the crystal's structure and ground state.", "Learned potentials relaxed some other structures of this formula and put them higher, and DFT didn't calculate them, so one may still be lower."]}}